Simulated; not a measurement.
{"formula": "La4MgZn", "space_group": "P4/mmm", "property": "orbital make-up of the electronic states", "method": {"name": "r²SCAN, with Löwdin's projections of the states", "program": "our DFT code", "known_error": "In our tests on 61 crystals, our DFT code and VASP agreed within 0.05 eV on a centre and 1 point on a share nine times in ten, but another choice of orbitals often changes a share by 10 to 60% of itself, and typically moves a centre by 0.1 eV, or by 0.3 for an early metal's d and 0.7 for a metal's p."}, "notes": ["Our DFT code projects the states on free atoms' orbitals, made orthogonal by Löwdin's method, and our own script averages over energy, so counts and shares are approximate.", "A shell's centre is the mean energy of the middle 80% of its filled states, over all its element's atoms, and its marks are the means around their 10% and 90% points. Its count includes its share of the bonds, so a formally empty shell has one too.", "In our tests against measurement (in arXiv:1505.05245 and arXiv:2007.11150), r²SCAN put the d states of Zn and Cd 1.6 to 3.2 eV too high.", "Energies are from the Fermi level, and states are counted down to −12 eV, or −17 for La 5d and Zn 3d. A shell may have gaps between its marks, so its centre is a mean and needn't be a level. Weight in a distant band can pull a mark far out, and the centre too.", "Densities of states are of both spins, and are converged to about 5%, except beside narrow peaks and in dips. Those at the Fermi level are averaged over about 0.1 eV, so beside a steep edge they take in its tail.", "The rest of the states lies in shells that aren't named, such as most elements' outer s, or in no orbital, as between the atoms. Most metals' empty p shells aren't projected on, so their neighbours' counts and shares take in part of that weight.", "The d shell of La is wide enough to take in part of the neighbours' states, so its weight in the filled states and at the Fermi level can be too high.", "The f shell of La is empty in the free atom, so its count is mixed in from other states, and its weight in the filled states and at the Fermi level depends much on the projection.", "The remaining notes are on the crystal's structure and ground state.", "r²SCAN can give a metal moments that are too large, or that the real one lacks, and can choose the wrong order."], "values": {"filled_shells": {"La 5d": {"electrons_per_atom": 2.5, "centre_eV": -1.06, "lower_mark_eV": -2.9, "upper_mark_eV": -0.3}, "La 4f": {"electrons_per_atom": 0.1, "centre_eV": -0.68, "lower_mark_eV": -2.1, "upper_mark_eV": -0.1}, "Zn 3d": {"electrons_per_atom": 9.9, "centre_eV": -7.12, "lower_mark_eV": -7.2, "upper_mark_eV": -7.1}}, "states_at_the_fermi_level_per_eV_per_atom": 0.66, "mean_states_per_eV_per_atom_in_ranges_from_the_fermi_level": {"−1.5 to 0 eV": 1.09, "−0.3 to 0 eV": 0.91, "0 to 0.3 eV": 0.69, "0 to 1.5 eV": 1.32}, "shares_at_the_fermi_level_percent": {"La 5d": 72, "La 4f": 9, "the rest": 20}, "states_at_the_fermi_level_per_eV_per_atom_of_its_element": {"La 5d": 0.71, "La 4f": 0.085, "Zn 3d": 0.009}}, "structure": {"cell": {"a": 3.882, "c": 12.756}, "sites": [["La", "2g", 0, 0, 0.364], ["La", "2h", 0.5, 0.5, 0.1612], ["Mg", "1a", 0, 0, 0], ["Zn", "1d", 0.5, 0.5, 0.5]], "relaxed_in": "r²SCAN", "starting_structure": "a calculated one from the Alexandria database"}, "ground_state": {"method": "r²SCAN", "program": "our DFT code", "energy_above_hull_meV_per_atom": 6, "magnetic_order": "ferromagnetic", "kind_of_order_is_decided_in_this_method": false}, "notes_on_the_results": {"notes": ["Within 1.5 eV of the Fermi level the density of states, per eV and atom and averaged over about 0.1 eV, is highest (2.51) at the upper end of that range. Within 1.5 eV of the Fermi level it is lowest (0.63) at +0.05 eV."]}, "run_times": {"this_property": ["Our DFT code, r²SCAN single point with density of states (6 atoms, 243 k-points, 1,734-point k-mesh for the density of states, spin-polarised): 31 s on 16 vCPUs (AMD EPYC)."]}}